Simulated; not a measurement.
{"series": "Core levels after a step on several surfaces: first GaMe₃ binds at X–H and loses Me as CH₄; and in this step H₂O replaces the grafted group's Me with OH, releasing CH₄", "what_changes": "the surface", "about": "These values are gathered from the members' own records, and the series may have further members that aren't given here. A pair of members is compared in the methods that have both. The methods disagree on it if two put it in opposite orders, each by more than any stated margin, and it's otherwise too close to tell if one is within that margin. Signs are counted likewise. A percentage is null where the mean size is within the margin. Agreement between methods doesn't show that they're right.", "quantities": [{"quantity": "Ga 2p3/2 binding energy from the clean face's vacuum level, in eV", "methods_and_checks": ["Plane-wave PAW DFT in VASP 6.6.1, as the difference of total energies with and without a core hole, corrected on a surface for the hole's periodic images. Each functional takes the same structure, which r²SCAN+rVV10 in our DFT code relaxed, mostly from a learned potential's proposal. Each element's binding energies are tied to one measured line, so the functionals' agreement on their size shows little, and it's their changes between members that test them. The runs have a frozen core, and on our test molecules r²SCAN's 2p shifts of Al, Si, P and S were on average 6 to 7% larger than all-electron PySCF's, by up to 0.6 eV, and some metals' were off by as large a share or more. A small shift whose initial- and final-state parts nearly cancel can be off by a larger one. A member with unlike atoms of an element gives the sort that its note names. Unless the quantity names an element, that atom can be of another element from one member to the next, as the one that binds comes first. Outside metals each face has its own zero, its vacuum level, so a change of binding energy between faces includes that of their potentials, and spectra wouldn't show it as it stands. Members can differ in their site and coverage, and their own records have the known errors."], "members": [{"member": "amorphous InGaZnO₄ with 6.9 OH per nm²", "note": "2p3/2 of Ga in CH4GaO, bonded to C and O, and to 2 O of the surface; its own record has a doubt; its sort is unchecked against measurements", "r²SCAN": 1122.44, "HSE06": 1122.55, "PBEsol": 1122.27}, {"member": "hydroxylated bixbyite In₂O₃(111), with 3.4 bridging OH per nm²", "note": "2p3/2 of Ga in CH4GaO, bonded to O and C, and to 2 O of the surface; its sort is unchecked against measurements", "r²SCAN": 1121.58, "HSE06": 1121.64, "PBEsol": 1121.47}, {"member": "hydroxylated rutile SnO₂(110), with 4.7 terminal OH and 4.7 bridging OH per nm²", "note": "2p3/2 of Ga in CH4GaO, bonded to O and C, and to 2 O of the surface; its sort is unchecked against measurements", "r²SCAN": 1122.87, "HSE06": 1122.97, "PBEsol": 1122.65}, {"member": "hydroxylated wurtzite ZnO(0001), with 5.6 bridging OH per nm²", "note": "2p3/2 of Ga in CH4GaO, bonded to O and C, and to 2 O of the surface; its own record has a doubt; its sort is unchecked against measurements", "r²SCAN": 1120.28, "HSE06": 1120.32, "PBEsol": 1120.17}, {"member": "hydroxylated β-Ga₂O₃(010), with 5.8 terminal OH and 5.8 bridging OH per nm²", "note": "2p3/2 of Ga in CH4GaO, bonded to O and C, and to 2 O of the surface; its sort is unchecked against measurements", "r²SCAN": 1122.98, "HSE06": 1123.08, "PBEsol": 1122.76}, {"member": "α-cristobalite SiO₂(101) with 4.9 single silanols per nm²", "note": "2p3/2 of Ga in CH4GaO, bonded to O and C, and to 2 O of the surface; its sort is unchecked against measurements", "r²SCAN": 1123.65, "HSE06": 1123.73, "PBEsol": 1123.49}], "agreement": {"margin": 0.1, "all methods": {"on_each_member's_sign": {"agree": 6, "disagree": 0}, "on_each_pair's_order": {"agree": 15, "disagree": 0}}, "HSE06 against r²SCAN": {"on_each_member's_sign": {"agree": 6, "disagree": 0}, "on_each_pair's_order": {"agree": 15, "disagree": 0}, "mean_difference": 0.0817, "mean_absolute_difference_as_percent_of_the_mean_size": 0.0, "mean_absolute_difference_in_changes_between_members_as_percent_of_their_mean_size": 2.3}, "PBEsol against r²SCAN": {"on_each_member's_sign": {"agree": 6, "disagree": 0}, "on_each_pair's_order": {"agree": 15, "disagree": 0}, "mean_difference": -0.165, "mean_absolute_difference_as_percent_of_the_mean_size": 0.0, "mean_absolute_difference_in_changes_between_members_as_percent_of_their_mean_size": 4.1}}}, {"quantity": "O 1s binding energy from the clean face's vacuum level, in eV", "methods_and_checks": ["Plane-wave PAW DFT in VASP 6.6.1, as the difference of total energies with and without a core hole, corrected on a surface for the hole's periodic images. Each functional takes the same structure, which r²SCAN+rVV10 in our DFT code relaxed, mostly from a learned potential's proposal. Each element's binding energies are tied to one measured line, so the functionals' agreement on their size shows little, and it's their changes between members that test them. The runs have a frozen core, and on our test molecules r²SCAN's 2p shifts of Al, Si, P and S were on average 6 to 7% larger than all-electron PySCF's, by up to 0.6 eV, and some metals' were off by as large a share or more. A small shift whose initial- and final-state parts nearly cancel can be off by a larger one. A member with unlike atoms of an element gives the sort that its note names. Unless the quantity names an element, that atom can be of another element from one member to the next, as the one that binds comes first. Outside metals each face has its own zero, its vacuum level, so a change of binding energy between faces includes that of their potentials, and spectra wouldn't show it as it stands. Members can differ in their site and coverage, and their own records have the known errors."], "members": [{"member": "amorphous InGaZnO₄ with 6.9 OH per nm²", "note": "1s of O in CH4GaO, bonded to H and Ga, and to Ga of the surface; its own record has a doubt; its sort is unchecked against measurements", "r²SCAN": 537.67, "HSE06": 537.69, "PBEsol": 537.59}, {"member": "hydroxylated bixbyite In₂O₃(111), with 3.4 bridging OH per nm²", "note": "1s of O in CH4GaO, bonded to H and Ga; its sort is unchecked against measurements", "r²SCAN": 536.08, "HSE06": 536.04, "PBEsol": 536.14}, {"member": "hydroxylated rutile SnO₂(110), with 4.7 terminal OH and 4.7 bridging OH per nm²", "note": "1s of O in CH4GaO, bonded to H and Ga; its sort is unchecked against measurements", "r²SCAN": 536.63, "HSE06": 536.62, "PBEsol": 536.61}, {"member": "hydroxylated wurtzite ZnO(0001), with 5.6 bridging OH per nm²", "note": "1s of O in CH4GaO, bonded to H and Ga, and to Zn of the surface; its own record has a doubt; its sort is unchecked against measurements", "r²SCAN": 535.05, "HSE06": 535.01, "PBEsol": 535.05}, {"member": "hydroxylated β-Ga₂O₃(010), with 5.8 terminal OH and 5.8 bridging OH per nm²", "note": "1s of O in CH4GaO, bonded to H and Ga, and to Ga of the surface; its sort is unchecked against measurements", "r²SCAN": 537.29, "HSE06": 537.28, "PBEsol": 537.25}, {"member": "α-cristobalite SiO₂(101) with 4.9 single silanols per nm²", "note": "1s of O in CH4GaO, bonded to H and Ga; its sort is unchecked against measurements", "r²SCAN": 537.7, "HSE06": 537.67, "PBEsol": 537.75}], "agreement": {"margin": 0.1, "all methods": {"on_each_member's_sign": {"agree": 6, "disagree": 0}, "on_each_pair's_order": {"agree": 14, "disagree": 0, "too_close_to_tell": 1}}, "HSE06 against r²SCAN": {"on_each_member's_sign": {"agree": 6, "disagree": 0}, "on_each_pair's_order": {"agree": 14, "disagree": 0, "too_close_to_tell": 1}, "mean_difference": -0.0183, "mean_absolute_difference_as_percent_of_the_mean_size": 0.0, "mean_absolute_difference_in_changes_between_members_as_percent_of_their_mean_size": 2.2}, "PBEsol against r²SCAN": {"on_each_member's_sign": {"agree": 6, "disagree": 0}, "on_each_pair's_order": {"agree": 14, "disagree": 0, "too_close_to_tell": 1}, "mean_difference": -0.005, "mean_absolute_difference_as_percent_of_the_mean_size": 0.0, "mean_absolute_difference_in_changes_between_members_as_percent_of_their_mean_size": 5.3}}}, {"quantity": "C 1s binding energy from the clean face's vacuum level, in eV", "methods_and_checks": ["Plane-wave PAW DFT in VASP 6.6.1, as the difference of total energies with and without a core hole, corrected on a surface for the hole's periodic images. Each functional takes the same structure, which r²SCAN+rVV10 in our DFT code relaxed, mostly from a learned potential's proposal. Each element's binding energies are tied to one measured line, so the functionals' agreement on their size shows little, and it's their changes between members that test them. The runs have a frozen core, and on our test molecules r²SCAN's 2p shifts of Al, Si, P and S were on average 6 to 7% larger than all-electron PySCF's, by up to 0.6 eV, and some metals' were off by as large a share or more. A small shift whose initial- and final-state parts nearly cancel can be off by a larger one. A member with unlike atoms of an element gives the sort that its note names. Unless the quantity names an element, that atom can be of another element from one member to the next, as the one that binds comes first. Outside metals each face has its own zero, its vacuum level, so a change of binding energy between faces includes that of their potentials, and spectra wouldn't show it as it stands. Members can differ in their site and coverage, and their own records have the known errors."], "members": [{"member": "amorphous InGaZnO₄ with 6.9 OH per nm²", "note": "1s of C in CH4GaO, bonded to 3 H and Ga; its own record has a doubt; its sort is unchecked against measurements", "r²SCAN": 289.45, "HSE06": 289.52, "PBEsol": 289.48}, {"member": "hydroxylated bixbyite In₂O₃(111), with 3.4 bridging OH per nm²", "note": "1s of C in CH4GaO, bonded to 3 H and Ga; its sort is unchecked against measurements", "r²SCAN": 288.42, "HSE06": 288.44, "PBEsol": 288.5}, {"member": "hydroxylated rutile SnO₂(110), with 4.7 terminal OH and 4.7 bridging OH per nm²", "note": "1s of C in CH4GaO, bonded to 3 H and Ga; its sort is unchecked against measurements", "r²SCAN": 289.34, "HSE06": 289.38, "PBEsol": 289.36}, {"member": "hydroxylated wurtzite ZnO(0001), with 5.6 bridging OH per nm²", "note": "1s of C in CH4GaO, bonded to 3 H and Ga; its own record has a doubt; its sort is unchecked against measurements", "r²SCAN": 287.53, "HSE06": 287.57, "PBEsol": 287.62}, {"member": "hydroxylated β-Ga₂O₃(010), with 5.8 terminal OH and 5.8 bridging OH per nm²", "note": "1s of C in CH4GaO, bonded to 3 H and Ga; its sort is unchecked against measurements", "r²SCAN": 289.44, "HSE06": 289.5, "PBEsol": 289.47}, {"member": "α-cristobalite SiO₂(101) with 4.9 single silanols per nm²", "note": "1s of C in CH4GaO, bonded to 3 H and Ga; its sort is unchecked against measurements", "r²SCAN": 290.01, "HSE06": 290.04, "PBEsol": 290.08}], "agreement": {"margin": 0.1, "all methods": {"on_each_member's_sign": {"agree": 6, "disagree": 0}, "on_each_pair's_order": {"agree": 13, "disagree": 0, "too_close_to_tell": 2}}, "HSE06 against r²SCAN": {"on_each_member's_sign": {"agree": 6, "disagree": 0}, "on_each_pair's_order": {"agree": 13, "disagree": 0, "too_close_to_tell": 2}, "mean_difference": 0.0433, "mean_absolute_difference_as_percent_of_the_mean_size": 0.0, "mean_absolute_difference_in_changes_between_members_as_percent_of_their_mean_size": 2.2}, "PBEsol against r²SCAN": {"on_each_member's_sign": {"agree": 6, "disagree": 0}, "on_each_pair's_order": {"agree": 13, "disagree": 0, "too_close_to_tell": 2}, "mean_difference": 0.0533, "mean_absolute_difference_as_percent_of_the_mean_size": 0.0, "mean_absolute_difference_in_changes_between_members_as_percent_of_their_mean_size": 3.5}}}, {"quantity": "shift from the substrate's own line, of a surface atom that the species has changed, in eV", "methods_and_checks": ["Plane-wave PAW DFT in VASP 6.6.1, as the difference of total energies with and without a core hole, corrected on a surface for the hole's periodic images. Each functional takes the same structure, which r²SCAN+rVV10 in our DFT code relaxed, mostly from a learned potential's proposal. Each element's binding energies are tied to one measured line, so the functionals' agreement on their size shows little, and it's their changes between members that test them. The runs have a frozen core, and on our test molecules r²SCAN's 2p shifts of Al, Si, P and S were on average 6 to 7% larger than all-electron PySCF's, by up to 0.6 eV, and some metals' were off by as large a share or more. A small shift whose initial- and final-state parts nearly cancel can be off by a larger one. A member with unlike atoms of an element gives the sort that its note names. Unless the quantity names an element, that atom can be of another element from one member to the next, as the one that binds comes first. Outside metals each face has its own zero, its vacuum level, so a change of binding energy between faces includes that of their potentials, and spectra wouldn't show it as it stands. Members can differ in their site and coverage, and their own records have the known errors."], "members": [{"member": "amorphous InGaZnO₄ with 6.9 OH per nm²", "note": "1s of surface O bonded to Zn and Ga, and to Ga of the species; its own record has a doubt; its sort is unchecked against measurements", "r²SCAN": 0.54, "HSE06": 0.52, "PBEsol": 0.58}, {"member": "hydroxylated bixbyite In₂O₃(111), with 3.4 bridging OH per nm²", "note": "1s of surface O bonded to 3 In, and to Ga of the species; its sort is unchecked against measurements", "r²SCAN": 0.51, "HSE06": 0.51, "PBEsol": 0.5}, {"member": "hydroxylated rutile SnO₂(110), with 4.7 terminal OH and 4.7 bridging OH per nm²", "note": "1s of surface O bonded to 2 Sn, and to Ga of the species; its sort is unchecked against measurements", "r²SCAN": 0.19, "HSE06": 0.18, "PBEsol": 0.24}, {"member": "hydroxylated wurtzite ZnO(0001), with 5.6 bridging OH per nm²", "note": "1s of surface O bonded to 2 Zn, and to Ga of the species; its own record has a doubt; its sort is unchecked against measurements. Its polar slab has a field that, by a PBEsol test of one ending, lowers the top's lines against the substrate's own by roughly 0.2 eV, which can be most of a shift.", "r²SCAN": -0.72, "HSE06": -0.66, "PBEsol": -0.73}, {"member": "hydroxylated β-Ga₂O₃(010), with 5.8 terminal OH and 5.8 bridging OH per nm²", "note": "1s of surface O bonded to 2 Ga, and to Ga of the species; its sort is unchecked against measurements", "r²SCAN": 0.33, "HSE06": 0.33, "PBEsol": 0.35}, {"member": "α-cristobalite SiO₂(101) with 4.9 single silanols per nm²", "note": "1s of surface O bonded to Si, and to Ga of the species; its sort is unchecked against measurements", "r²SCAN": -1.27, "HSE06": -1.28, "PBEsol": -1.19}], "agreement": {"margin": 0.1, "all methods": {"on_each_member's_sign": {"agree": 6, "disagree": 0}, "on_each_pair's_order": {"agree": 14, "disagree": 0, "too_close_to_tell": 1}}, "HSE06 against r²SCAN": {"on_each_member's_sign": {"agree": 6, "disagree": 0}, "on_each_pair's_order": {"agree": 14, "disagree": 0, "too_close_to_tell": 1}, "mean_difference": 0.00333, "mean_absolute_difference_as_percent_of_the_mean_size": 2.8, "mean_absolute_difference_in_changes_between_members_as_percent_of_their_mean_size": 3.4}, "PBEsol against r²SCAN": {"on_each_member's_sign": {"agree": 6, "disagree": 0}, "on_each_pair's_order": {"agree": 14, "disagree": 0, "too_close_to_tell": 1}, "mean_difference": 0.0283, "mean_absolute_difference_as_percent_of_the_mean_size": 5.9, "mean_absolute_difference_in_changes_between_members_as_percent_of_their_mean_size": 5.0}}}]}